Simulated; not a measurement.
{"formula": "Nb2O2(SO4)3", "space_group": "Pna2_1", "property": "band gap under pressure", "method": {"name": "r²SCAN, from cells of slightly less and more volume with the shape and atoms relaxed, at 0 K", "program": "dft", "known_error": "In our tests of r²SCAN on nine mostly stiff crystals without moments, the gap's dE/d ln V was on average 1.0 eV from the measured one and its dE/dP 7 meV per GPa, though a soft crystal's error per GPa can be many times that."}, "notes": ["The remaining notes are on the crystal's structure and ground state.", "In a wide-gap oxide of Ti, V, Nb, Ta, Mo or W, the gap in r²SCAN is typically 0 to 15% below the measured edge of absorption, by our tests."], "values": {"gap_slope_with_pressure_meV_per_GPa": 41.6, "gap_slope_with_log_volume_eV": -1.5, "least_direct_gap_slope_with_log_volume_eV": -1.57, "hydrostatic_bulk_modulus_GPa": 36.0}, "structure": {"cell": {"a": 9.964, "b": 11.889, "c": 8.686}, "sites": [["Nb", "4a", 0.0646, 0.1242, 0], ["Nb", "4a", 0.1193, 0.6205, 0.0459], ["S", "4a", 0.0542, 0.1392, 0.4323], ["S", "4a", 0.1675, 0.496, 0.6546], ["S", "4a", 0.2413, 0.3562, 0.1101], ["O", "4a", 0.0074, 0.0389, 0.5185], ["O", "4a", 0.0386, 0.7667, 0.9661], ["O", "4a", 0.0533, 0.4615, 0.5463], ["O", "4a", 0.0581, 0.1161, 0.2694], ["O", "4a", 0.0691, 0.1312, 0.8069], ["O", "4a", 0.1141, 0.5739, 0.7689], ["O", "4a", 0.1234, 0.6497, 0.2348], ["O", "4a", 0.1282, 0.8218, 0.5386], ["O", "4a", 0.137, 0.281, 0.0421], ["O", "4a", 0.1869, 0.1733, 0.4917], ["O", "4a", 0.2121, 0.4693, 0.0445], ["O", "4a", 0.2368, 0.3996, 0.7109], ["O", "4a", 0.2425, 0.3546, 0.2736], ["O", "4a", 0.2459, 0.0627, 0.0427]], "relaxed_in": "r²SCAN", "starting_structure": "a measured one from the Crystallography Open Database"}, "ground_state": {"method": "r²SCAN", "program": "dft", "energy_above_hull_meV_per_atom": 0, "band_gap_eV": 3.54, "magnetic_order": "none"}, "notes_on_the_results": {"notes": ["With 2% less and more volume (steps of 0.02 in ln V), and the shape and atoms relaxed, the pressure changes by +0.78 and −0.66 GPa, which is a bulk modulus of 36.0 GPa. Each 1% of volume changes a by 0.23%, b by 0.11% and c by 0.66%.", "The r²SCAN gap changes by +30 meV when squeezed and by −30 meV when stretched, so dE/d ln V is −1.50 eV and dE/dP is 41.6 meV per GPa.", "The least direct gap changes by +32 meV when squeezed and by −31 meV when stretched, so its dE/d ln V is −1.57 eV and its dE/dP is 43.6 meV per GPa."]}, "run_times": {"this_property": ["r²SCAN relaxation in a fixed cell, 8 runs (76 atoms, 54 k-points): from 1.8 min (4 steps) to 4.0 min (7 steps) on 16 vCPUs (AMD EPYC), summing to 20 min.", "r²SCAN single point with band energies, 3 runs (76 atoms, 12 k-points, bands at 24 k-points): 43 to 56 s each on 16 vCPUs (AMD EPYC), summing to 2.5 min.", "Together these used 6.1 vCPU-hours."]}}